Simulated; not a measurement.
{"formula": "Sc2FeIrGa4", "space_group": "Amm2", "property": "orbital make-up of the electronic states", "method": {"name": "r²SCAN, with Löwdin's projections of the states", "program": "our DFT code", "known_error": "In our tests on 61 crystals, our DFT code and VASP agreed within 0.05 eV on a centre and 1 point on a share nine times in ten, but another choice of orbitals often changes a share by 10 to 60% of itself, and typically moves a centre by 0.1 eV, or by 0.3 for an early metal's d and 0.7 for a metal's p."}, "notes": ["Our DFT code projects the states on free atoms' orbitals, made orthogonal by Löwdin's method, and our own script averages over energy, so counts and shares are approximate.", "A shell's centre is the mean energy of the middle 80% of its filled states, over all its element's atoms, and its marks are the means around their 10% and 90% points. Its count includes its share of the bonds, so a formally empty shell has one too.", "Energies are from the Fermi level, and states are counted down to −12 eV, or −17 for Sc 3d, Ga 4s and Ga 4p. A shell may have gaps between its marks, so its centre is a mean and needn't be a level. Weight in a distant band can pull a mark far out, and the centre too.", "Densities of states are of both spins, and are converged to about 5%, except beside narrow peaks and in dips. Those at the Fermi level are averaged over about 0.1 eV, so beside a steep edge they take in its tail.", "The rest of the states lies in shells that aren't named, such as most elements' outer s, or in no orbital, as between the atoms. Most metals' empty p shells aren't projected on, so their neighbours' counts and shares take in part of that weight.", "The d shell of Sc is wide enough to take in part of the neighbours' states, so its weight in the filled states and at the Fermi level can be too high.", "These states are calculated without spin–orbit coupling, which would split Ir 5d.", "The remaining notes are on the crystal's structure and ground state.", "r²SCAN puts the magnetic metals Cr, Fe and Co too low in energy beside many of their compounds, so one that has been made can seem unstable, most of all where that element is among its competing phases.", "r²SCAN can give a metal moments that are too large, or that the real one lacks, and can choose the wrong order."], "structure": {"cell": {"a": 6.449, "b": 4.126, "c": 9.852}, "sites": [["Sc", "2a", 0, 0, 0], ["Sc", "2b", 0.5, 0, 0.1636], ["Fe", "2a", 0, 0, 0.2898], ["Ir", "2b", 0.5, 0, 0.8783], ["Ga", "4c", 0.1957, 0, 0.7128], ["Ga", "4c", 0.2968, 0, 0.4536]], "relaxed_in": "r²SCAN", "starting_structure": "a calculated one from the Open Quantum Materials Database"}, "values": {"filled_shells": {"Sc 3d": {"electrons_per_atom": 1.8, "centre_eV": -2.06, "lower_mark_eV": -6.0, "upper_mark_eV": -0.3}, "Fe 3d": {"electrons_per_atom": 6.7, "centre_eV": -2.58, "lower_mark_eV": -4.0, "upper_mark_eV": -0.6}, "Ir 5d": {"electrons_per_atom": 8.1, "centre_eV": -2.91, "lower_mark_eV": -4.9, "upper_mark_eV": -1.1}, "Ga 4s": {"electrons_per_atom": 1.1, "centre_eV": -6.99, "lower_mark_eV": -9.6, "upper_mark_eV": -2.6}, "Ga 4p": {"electrons_per_atom": 2.4, "centre_eV": -3.31, "lower_mark_eV": -7.6, "upper_mark_eV": -0.7}}, "states_at_the_fermi_level_per_eV_per_atom": 0.51, "mean_states_per_eV_per_atom_in_ranges_from_the_fermi_level": {"−1.5 to 0 eV": 0.63, "−0.3 to 0 eV": 0.51, "0 to 0.3 eV": 0.5, "0 to 1.5 eV": 0.49}, "shares_at_the_fermi_level_percent": {"Sc 3d": 33, "Fe 3d": 25, "Ga 4p": 23, "Ir 5d": 10, "Ga 4s": 2, "the rest": 6}, "states_at_the_fermi_level_per_eV_per_atom_of_its_element": {"Sc 3d": 0.68, "Fe 3d": 1.01, "Ir 5d": 0.42, "Ga 4s": 0.025, "Ga 4p": 0.24}}, "ground_state": {"method": "r²SCAN", "program": "our DFT code", "energy_above_hull_meV_per_atom": 104, "magnetic_order": "antiferromagnetic"}, "notes_on_the_results": {"notes": ["Within 1.5 eV of the Fermi level the density of states, per eV and atom and averaged over about 0.1 eV, is highest (0.78) at −1.30 eV. Within 1.5 eV of the Fermi level it is lowest (0.40) at +1.30 eV."]}, "run_times": {"this_property": ["Our DFT code, r²SCAN single point with density of states (16 atoms, 243 k-points, 1,445-point k-mesh for the density of states, spin-polarised): 4.2 min on 16 vCPUs (Intel Xeon)."]}}